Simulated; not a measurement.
{"formula": "GaP", "space_group": "P4_2/mnm", "property": "electronic permittivity and Born charges", "method": {"name": "HSE06 perturbation theory, with the ions held, on the structure from r²SCAN", "program": "dft", "known_error": "In our tests of HSE06 on 19 crystals without moments, the electronic permittivity was typically 2% from the measured one, and at worst 35% too low."}, "notes": ["The indices and the reflectance, at normal incidence, hold well below the gap and above the vibrations, and the polarisability is by Clausius and Mossotti's relation. A single permittivity is a mean over directions, and the single index and the reflectance follow from the mean electronic permittivity. The principal indices are listed lowest first, and the birefringence is their spread.", "Tensors have x along a and y in the plane of a and b, and a Born tensor is that of the atom at its site's listed position, with a row for each direction of the field.", "The structure's stability wasn't tested in HSE06.", "The remaining notes are on the crystal's structure and ground state.", "The gap in r²SCAN is typically 20 to 30% too narrow, by our tests."], "caution": "Some of these results are doubtful; see the notes after them.", "structure": {"cell": {"a": 6.655, "c": 3.859}, "sites": [["Ga", "4f", 0.1758, 0.1758, 0], ["P", "4g", 0.1832, 0.8168, 0]], "relaxed_in": "r²SCAN", "starting_structure": "a calculated one from the Alexandria database"}, "values": {"electronic_permittivity": 8.4, "refractive_index": 2.9, "principal_refractive_indices": [2.847, 2.923, 2.923], "birefringence": 0.076, "reflectance_below_the_gap": 0.237, "electronic_polarisability_Å3_per_formula_unit": 7.26, "electronic_permittivity_tensor": [[8.54, 0, 0], [0, 8.54, 0], [0, 0, 8.11]], "born_charges_e": [{"site": "Ga", "mean": 2.15, "tensor": [[2.22, 0.47, 0], [0.47, 2.22, 0], [0, 0, 2.01]]}, {"site": "P", "mean": -2.15, "tensor": [[-2.22, 0.32, 0], [0.32, -2.22, 0], [0, 0, -2.01]]}]}, "measured": ["Measured on GaP (zincblende, F-43m): electronic permittivity 9.04.", "Measured on GaP (cubic, F-43m): electronic permittivity 9.11.", "Measured on GaP (F-43m): electronic permittivity 9.11 (300 K).", "Measured on GaP (sphalerite, F-43m): refractive index 3.37.", "Measured on GaP (zincblende, F-43m): refractive index 3.32 (at 299792 nm, at 1 THz).", "Measured on GaP (F-43m): refractive index 3.31 (visible)."], "ground_state": {"method": "r²SCAN", "program": "dft", "energy_above_hull_meV_per_atom": 91, "magnetic_order": "none"}, "notes_on_the_results": {"notes": ["Where the gap without exact exchange is narrow or closed, as it is here, HSE06's electronic permittivity can be far off.", "The remaining notes are on the crystal's structure and ground state.", "The crystal lies 91 meV per atom above another structure of this formula, a measured one (COD 9008846) in space group F-43m."]}, "run_times": {"this_property": ["HSE06 single point (8 atoms, 24 k-points): 4 s on 16 vCPUs (AMD EPYC).", "HSE06 DFPT permittivity and Born charges with their ground state (8 atoms, 24 k-points, 360-point k-mesh for the field's response in a reduced basis, 768-point k-mesh for the sum of the electric susceptibility, 12-point k-mesh for the exact exchange in that response): 6.8 min on 32 vCPUs (Intel Xeon).", "Together these used 3.6 vCPU-hours."]}}